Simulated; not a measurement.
{"formula": "Na5Tm4Si4O16F", "space_group": "I-4", "property": "large polarons", "method": {"name": "r²SCAN, by Fröhlich's model and Feynman's solution of it, from the band masses, the Born charges and the vibrations at Γ", "program": "our DFT code", "known_error": "In our tests on six simple semiconductors and halides, the electrons' coupling lay within 20% of the value that follows from measurements in five (listed by Devreese, arXiv:cond-mat/0004497) and was half of it in CuCl (whose measured phonon we took from memory), and holes, edges of d or f bands and compounds of Pb, Bi or Po weren't tested; none of those tests used our PAW files with 4f in the core."}, "notes": ["With 4f held in the core, the band edges are those of the other electrons, and the real crystal may have a 4f level between them.", "Masses are in electron masses, at the polar phonons' energy from each band edge, and α is the Fröhlich coupling. The model leaves out short-range forces, which can trap a carrier whatever its α.", "Here k is in the reciprocal vectors of the cell that is given.", "The remaining notes are on the crystal's structure and ground state.", "Tm is calculated as trivalent, with its 4f electrons held in the core, so their moment and levels are left out. Its PAW file is pslibrary's, regenerated with an added f projector that was set by agreement with VASP.", "Tm's empty 4f level may really lie below the conduction band, and narrow the gap.", "The gap in r²SCAN is usually too narrow, unless a real 4f level lies inside it."], "structure": {"cell": {"a": 11.402, "c": 5.354}, "sites": [["Na", "2a", 0, 0, 0], ["Na", "8g", 0.0894, 0.3949, 0.4917], ["Tm", "8g", 0.115, 0.8187, 0.4755], ["Si", "8g", 0.1045, 0.2468, 0.9883], ["O", "8g", 0.0329, 0.205, 0.7405], ["O", "8g", 0.0489, 0.1851, 0.2347], ["O", "8g", 0.1112, 0.3886, 0.0151], ["O", "8g", 0.204, 0.7617, 0.0724], ["F", "2b", 0, 0, 0.5]], "relaxed_in": "r²SCAN", "starting_structure": "a calculated one from the Materials Project"}, "values": {"electron_frohlich_coupling": 2.8, "electron_polaron_binding_meV": 168, "electron_polaron_mass_m_e": 0.89, "hole_frohlich_coupling": 10.4, "hole_polaron_binding_meV": null, "hole_polaron_mass_m_e": null, "mean_longitudinal_polar_phonon_meV": 58}, "ground_state": {"method": "r²SCAN", "program": "our DFT code", "energy_above_hull_meV_per_atom": 7, "magnetic_order_without_4f_moments": "none"}, "notes_on_the_results": {"notes": ["ε∞ is 2.95 and ε₀ is 11.3, and 1/ε∞ − 1/ε₀, as a mean over directions, is 0.250. The longitudinal polar modes that screen most lie between 32 and 128 meV. One mean stands for them only roughly.", "Electrons, at Γ: the conductivity mass is 0.50, and α uses ⟨√m⟩² = 0.49. Summed over the polar modes, α is 2.80, and with a mean phonon of 58 meV the length √(ħ/2mω) is 11.6 Å. The polaron is bound by 168 meV, and its mass is 0.89.", "Holes, at a point near k = (0, 0, 0.17): the conductivity mass is 8.4, and α uses ⟨√m⟩² = 7.0. Summed over the polar modes, α is 10.45, and with a mean phonon of 58 meV the length √(ħ/2mω) is 3.1 Å. The polaron is bound by 839 meV, and its mass is 1400. With the band's anisotropy, the coupling adds to the polaron's mass, to first order, as α = 12.25 would in a round band. By direction and band, the masses run from about 3.3 to 13 or more, so one mass stands for them only roughly. The polaron's binding and mass count as no value, since so strongly coupled a carrier may well trap itself and hop, which a large polaron's model doesn't describe. Many carriers would lie further from the edge than the band was followed, so the conductivity mass and the polaron's mass are rough.", "Each band within 0.12 eV of an edge is calculated out to 0.4 Å⁻¹ from it, and interpolated smoothly between the calculated directions. The conductivity mass is from the carriers' mean squared speed in those bands, by Boltzmann's weights. Their kT is set to two fifths of the phonons' energy, so that a parabolic band's current would be carried at that energy.", "For the coupling and the range of masses, a band is taken as a parabola in each direction, which understates α and the polaron's mass where it flattens further out. Where it doesn't reach the phonons' energy, the parabola is fitted where it comes nearest to that, and is rough. In the coupling, a split-off band counts by its Boltzmann factor at 300 K, or is left out if it's over 0.04 eV away and flat in some direction. A polaron's mass is the conductivity mass times the factor that Feynman's whole solution gives for the ellipsoid that best fits its band."]}, "run_times": {"this_property": ["Our DFT code, r²SCAN DFPT Γ-point phonons, permittivity and Born charges with their ground state (30 atoms, 24 k-points): 18 min on 16 vCPUs (Intel Xeon).", "Our DFT code, r²SCAN single point with band energies, 2 runs (30 atoms, 24 k-points): 19 s (bands at 98 k-points) and 23 s (bands at 49 k-points) on 16 vCPUs (AMD EPYC).", "Together these used 4.9 vCPU-hours."]}}